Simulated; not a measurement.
{"formula": "Zr2PdPtSn2", "space_group": "Pm", "property": "orbital make-up of the electronic states", "method": {"name": "r²SCAN, with Löwdin's projections of the states", "program": "our DFT code", "known_error": "In our tests on 61 crystals, our DFT code and VASP agreed within 0.05 eV on a centre and 1 point on a share nine times in ten, but another choice of orbitals often changes a share by 10 to 60% of itself, and typically moves a centre by 0.1 eV, or by 0.3 for an early metal's d and 0.7 for a metal's p."}, "notes": ["Our DFT code projects the states on free atoms' orbitals, made orthogonal by Löwdin's method, and our own script averages over energy, so counts and shares are approximate.", "A shell's centre is the mean energy of the middle 80% of its filled states, over all its element's atoms, and its marks are the means around their 10% and 90% points. Its count includes its share of the bonds, so a formally empty shell has one too.", "Energies are from the valence-band top, and states are counted down to −12 eV, or −17 for Zr 4d, Sn 5s and Sn 5p. A shell may have gaps between its marks, so its centre is a mean and needn't be a level. Weight in a distant band can pull a mark far out, and the centre too.", "The shares of the highest filled and the lowest empty state are means over any states that are degenerate with them. Those within 0.3 eV can differ, since a flatter band nearby can outweigh that state.", "The rest of the states lies in shells that aren't named, such as most elements' outer s, or in no orbital, as between the atoms. Most metals' empty p shells aren't projected on, so their neighbours' counts and shares take in part of that weight.", "These states are calculated without spin–orbit coupling, which would split Pt 5d and Sn 5p.", "The remaining notes are on the crystal's structure and ground state.", "In an intermetallic compound, boride, carbide or silicide of a transition metal, the gap in r²SCAN can be too wide as well as too narrow."], "values": {"filled_shells": {"Zr 4d": {"electrons_per_atom": 2.9, "centre_eV": -2.11, "lower_mark_eV": -5.5, "upper_mark_eV": -0.5}, "Pd 4d": {"electrons_per_atom": 9.2, "centre_eV": -3.81, "lower_mark_eV": -4.7, "upper_mark_eV": -2.7}, "Pt 5d": {"electrons_per_atom": 8.9, "centre_eV": -3.91, "lower_mark_eV": -4.9, "upper_mark_eV": -2.6}, "Sn 5s": {"electrons_per_atom": 1.4, "centre_eV": -7.57, "lower_mark_eV": -8.8, "upper_mark_eV": -2.8}, "Sn 5p": {"electrons_per_atom": 3.1, "centre_eV": -2.5, "lower_mark_eV": -5.0, "upper_mark_eV": -0.7}}, "shares_within_0.3_eV_of_the_valence_band_top_percent": {"Zr 4d": 78, "Sn 5p": 14, "Pt 5d": 1, "Pd 4d": 1, "the rest": 6}, "shares_within_0.3_eV_of_the_conduction_band_bottom_percent": {"Zr 4d": 54, "Sn 5p": 21, "Pd 4d": 11, "Pt 5d": 10, "the rest": 3}, "shares_of_the_highest_filled_state_percent": {"Zr 4d": 87, "Sn 5p": 5, "the rest": 7}, "shares_of_the_lowest_empty_state_percent": {"Zr 4d": 51, "Sn 5p": 23, "Pd 4d": 13, "Pt 5d": 10, "the rest": 3}}, "structure": {"cell": {"a": 7.8, "b": 4.503, "c": 14.933, "beta": 100.01}, "sites": [["Zr", "1a", 0, 0, 0], ["Zr", "1a", 0.2494, 0, 0.7497], ["Zr", "1a", 0.4988, 0, 0.499], ["Zr", "1a", 0.7494, 0, 0.2496], ["Zr", "1b", 0.2479, 0.5, 0.2491], ["Zr", "1b", 0.4974, 0.5, 0.9989], ["Zr", "1b", 0.7477, 0.5, 0.7491], ["Zr", "1b", 0.9981, 0.5, 0.499], ["Pd", "1a", 0.436, 0, 0.3114], ["Pd", "1a", 0.6859, 0, 0.0619], ["Pd", "1a", 0.936, 0, 0.8119], ["Pd", "1b", 0.9359, 0.5, 0.3116], ["Pt", "1a", 0.1863, 0, 0.562], ["Pt", "1b", 0.1865, 0.5, 0.0621], ["Pt", "1b", 0.4361, 0.5, 0.8116], ["Pt", "1b", 0.6858, 0.5, 0.5619], ["Sn", "1a", 0.1234, 0, 0.3732], ["Sn", "1a", 0.3762, 0, 0.1252], ["Sn", "1a", 0.6262, 0, 0.8753], ["Sn", "1a", 0.8741, 0, 0.6253], ["Sn", "1b", 0.1211, 0.5, 0.8738], ["Sn", "1b", 0.3731, 0.5, 0.624], ["Sn", "1b", 0.6229, 0.5, 0.3729], ["Sn", "1b", 0.8714, 0.5, 0.1246]], "relaxed_in": "r²SCAN", "starting_structure": "a calculated one from the Open Quantum Materials Database"}, "ground_state": {"method": "r²SCAN", "program": "our DFT code", "energy_above_hull_meV_per_atom": 1, "magnetic_order": "none"}, "run_times": {"this_property": ["Our DFT code, r²SCAN single point with density of states (24 atoms, 84 k-points, 384-point k-mesh for the density of states): 3.8 min on 16 vCPUs (AMD EPYC)."]}}